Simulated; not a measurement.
{"formula": "BaTiSi3O9", "space_group": "P-6c2", "property": "second-order optical susceptibility", "method": {"name": "r²SCAN perturbation theory to third order, for the electrons at low frequency with the ions held", "program": "The DFT code, with our own scripts for the figures over directions", "known_error": "In our tests on 17 crystals with gaps over 1.5 eV in r²SCAN, a main entry was typically 15% from the one measured with infrared light and at worst 3 times it, in NaNO₂, and small entries were far rougher."}, "notes": ["The response has local fields but no excitons, and keeps r²SCAN's own gap, which is about 3.7 eV on its k-mesh, though a mesh can miss the band edges.", "d is half of χ⁽²⁾, in Voigt's notation with x along a and z along c. Symmetry, and Kleinman's at low frequency, gives the entries that aren't listed, and all change sign in the inverted crystal.", "A powder's d is Kurtz and Perry's root mean square over orientations, which ignores phase matching. The largest d is a size, without its sign.", "Miller's ratio is the powder's d over the cube of the mean linear susceptibility.", "A direction in square brackets is a lattice vector's.", "The remaining notes are on the crystal's structure and ground state.", "In a wide-gap oxide of Ti, V, Nb, Ta, Mo or W, the gap in r²SCAN is typically 0 to 15% below the measured edge of absorption, by our tests."], "values": {"powder_d_pm_per_V": 0.69, "largest_d_with_pump_and_harmonic_polarised_alike_pm_per_V": 1.0, "light_polarised_for_that_d": "along [1 −1 0]", "d_pm_per_V": {"d22": 1.0}, "refractive_indices_for_light_polarised": {"across c": 1.755, "along c": 1.801}, "miller_ratio_pm_per_V": 0.071}, "measured": ["Measured: refractive index 1.757 (at 589 nm, in the basal plane, visible-light mineral optics).", "Measured: refractive index 1.804 (at 589 nm, along c, visible-light mineral optics).", "Measured: refractive index 1.76 (benitoite, at 589 nm, in the basal plane).", "Measured: refractive index 1.804 (benitoite, single crystal, at 589 nm, along c).", "Measured: refractive index 1.757 (benitoite, single crystal, at 589 nm, in the basal plane)."], "structure": {"cell": {"a": 6.653, "c": 9.797}, "sites": [["Ba", "2a", 0, 0, 0], ["Ti", "2c", "1/3", "2/3", 0], ["Si", "6k", 0.448, 0.0443, 0.25], ["O", "6k", 0.4123, 0.2722, 0.25], ["O", "12l", 0.0969, 0.4211, 0.1131]], "relaxed_in": "r²SCAN", "starting_structure": "a measured one from the Crystallography Open Database"}, "ground_state": {"method": "r²SCAN", "program": "dft", "energy_above_hull_meV_per_atom": 0, "magnetic_order": "none"}, "run_times": {"this_property": ["r²SCAN DFPT Raman tensors and χ⁽²⁾ with their ground state (28 atoms, 18 k-points, further k-points of its own for the field's response): 77 s on 16 vCPUs (AMD EPYC)."]}}